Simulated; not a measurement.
{"formula": "ScPt9Sn2", "space_group": "P4/mmm", "property": "relaxed structure and formation energy", "method": {"name": "r²SCAN", "program": "our DFT code", "known_error": "On alloys and other crystals with few anions or none in our tests, it missed measured formation enthalpies by 0.05 eV per atom and volumes by 1.5% on average. Its competing phases and elements may have used any of our builds. Put on one zero, their energies agreed within 0.13 meV per atom in nine of ten, but about one magnetic run in fifty ended in another state."}, "notes": ["A learned potential took the relaxation's first steps, and DFT finished it. No distortion of lower symmetry was looked for, except any that an order of spins or orbitals brings, so the crystal may be unstable against one.", "The values with spin–orbit coupling rest on a further run, with no atom moved. All the others leave it out. In our tests on six compounds, our DFT code and VASP differed by 0.01 eV per atom on average in the coupling's effect on the formation energy.", "The hull is built from a list of measured and predicted phases of these elements, in the same method. Most of those were relaxed by a learned potential and then loosely by DFT, which in a few left the potential's cell as it was.", "In our tests the cohesive energies of 22 transition metals missed by 0.4 eV per atom on average, and a compound carries its elements' errors in proportion.", "The states at the Fermi level are averaged over about 0.1 eV.", "A label such as Pt1 counts that element's sites, in the structure's order.", "The formation energy is relative to hcp Sc (ferromagnetic in r²SCAN, unlike the real metal; the moments lower that metal by about 40 meV per Sc atom), fcc Pt and grey Sn.", "Our list of phases has no other structure of this formula, so none was compared.", "r²SCAN puts grey tin, the reference for Sn, about 0.1 eV per atom too far below white tin, the metal (against the real difference in Mehl et al., arXiv:2010.07168). So a metal's formation energy can be about 0.1 eV too high for each Sn atom, as our fit to measured intermetallics also finds, with a wide scatter. That changes its energy above the hull only where elemental Sn is a competing phase."], "values": {"formation_energy_eV_per_atom": -0.64, "energy_above_hull_meV_per_atom": 1, "cohesive_energy_eV_per_atom": 5.78, "band_gap_eV": 0.0, "states_at_fermi_level_per_eV_per_atom": 0.47, "unenhanced_sommerfeld_coefficient_mJ_per_K2_per_mol_of_atoms": 1.11, "density_g_per_cm3": 17.5, "volume_Å3_per_atom": 16.11, "magnetic_order": "none", "formation_energy_with_spin_orbit_eV_per_atom": -0.603, "band_gap_with_spin_orbit_eV": 0.0, "states_at_fermi_level_with_spin_orbit_per_eV_per_atom": 0.43, "dimensions_of_bonding": 3, "is_polar": false, "nearest_neighbours_Å": {"Pt–Pt": 2.81, "Sc–Pt": 2.81, "Pt–Sn": 2.83}, "neighbours": {"Sc": "12 Pt (8 at 2.81 and 4 at 2.83 Å) [cuboctahedron]", "Pt1": "8 Pt at 2.81 Å and 4 Sc at 2.83 Å [cuboctahedron]", "Pt2": "8 Pt (4 at 2.83 and 4 at 2.84 Å) and 4 Sn at 2.86 Å [cuboctahedron]", "Pt3": "4 Sn at 2.83 Å and 8 Pt (4 at 2.84 and 4 at 2.86 Å) [cuboctahedron]", "Pt4": "2 Sc at 2.81 Å, 8 Pt (2 at 2.81, 4 at 2.83 and 2 at 2.86 Å) and 2 Sn at 2.84 Å [cuboctahedron]", "Sn": "12 Pt (4 at 2.83, 4 at 2.84 and 4 at 2.86 Å) [cuboctahedron]"}, "shortest_distances_of_other_pairs_Å": {"Sc–Sn": 3.99}, "lowest_mixture_of_other_formulas": [{"formula": "ScPt6Sn", "space_group": "P4/mmm", "share_of_atoms": 0.667, "formation_energy_eV_per_atom": -0.766, "structure_is_from": "Alexandria"}, {"formula": "Pt3Sn", "space_group": "Pm-3m", "share_of_atoms": 0.333, "formation_energy_eV_per_atom": -0.393, "structure_is_from": "the Materials Project"}], "energy_above_that_mixture_meV_per_atom": 1}, "structure": {"cell": {"a": 4.004, "c": 12.062}, "sites": [["Sc", "1a", 0, 0, 0], ["Pt", "1c", 0.5, 0.5, 0], ["Pt", "2e", 0, 0.5, 0.5], ["Pt", "2h", 0.5, 0.5, 0.3329], ["Pt", "4i", 0, 0.5, 0.163], ["Sn", "2g", 0, 0, 0.3305]], "relaxed_in": "r²SCAN", "before_relaxation": {"source": "a calculated one from the Alexandria database", "space_group": "P4/mmm", "cell": {"a": 4.039, "c": 12.141}, "sites": [["Sc", "1a", 0, 0, 0], ["Pt", "1c", 0.5, 0.5, 0], ["Pt", "2e", 0, 0.5, 0.5], ["Pt", "2h", 0.5, 0.5, 0.3328], ["Pt", "4i", 0, 0.5, 0.1626], ["Sn", "2g", 0, 0, 0.3303]]}}, "notes_on_the_results": {"notes": ["The relaxed crystal is itself among the listed phases, one from Alexandria.", "No lower state came from starting with parallel spins."]}, "run_times": {"relaxation_and_ground_state": ["The learned potential PET-MAD, first guess at the structure, which DFT may not use (12 atoms): 15 s on 4 vCPUs (AMD EPYC).", "Our DFT code, r²SCAN single point, 5 runs (12 atoms): from 15 s (243 k-points, light settings) to 29 s (432 k-points) on 4 vCPUs (AMD EPYC), summing to 1.9 min.", "Our DFT code, r²SCAN relaxation (12 atoms, 243 k-points, 5 steps): 9 s on 16 vCPUs (AMD EPYC).", "Our DFT code, r²SCAN single point with band energies (12 atoms, 256 k-points, bands at 115 k-points): 13 s on 16 vCPUs (AMD EPYC).", "Our DFT code, r²SCAN single point with density of states (12 atoms, 147 k-points, 1,176-point k-mesh for the density of states): 14 s on 16 vCPUs (AMD EPYC).", "Our DFT code, r²SCAN+SOC single point with density of states (12 atoms, 147 k-points, 1,176-point k-mesh for the density of states): 34 s on 16 vCPUs (AMD EPYC).", "Together these used 27 vCPU-minutes."]}}